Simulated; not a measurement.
{"formula": "BaMn(SeO4)2", "space_group": "R-3", "property": "band gap", "method": {"name": "HSE06, without phonons or spin–orbit coupling", "program": "dft", "known_error": "In our tests on eight chalcogenides of divalent manganese, HSE06 missed the measured gap by 0.3 eV on average, and was about 1 eV too narrow in the one oxide."}, "notes": ["The least direct gap is taken within one spin.", "Excitations within a partly filled d shell can absorb light far below this gap.", "Coordinates of k are in the reciprocal axes of the conventional cell.", "The remaining notes are on the crystal's structure and ground state.", "r²SCAN+U can choose the wrong magnetic order, or give one to a crystal that really has none."], "caution": "The crystal's structure or ground state is in some doubt; see the notes after the results.", "structure": {"cell": {"a": 5.106, "c": 22.674}, "sites": [["Ba", "3a", 0, 0, 0], ["Mn", "3b", 0, 0, 0.5], ["Se", "6c", 0, 0, 0.2447], ["O", "6c", 0, 0, 0.3176], ["O", "18f", 0.0025, 0.3107, 0.2239]], "relaxed_in": "r²SCAN+U (U = 1.7 eV on Mn)", "starting_structure": "a calculated one from the Alexandria database"}, "values": {"band_gap_eV": 3.98, "gap_type": "indirect", "valence_top_at": "zone-boundary point k = (0.5, 0, 0.5)", "conduction_bottom_at": "Γ", "least_direct_gap_eV": 4.17, "least_direct_gap_at": "Γ", "sizes_of_the_largest_moments_within_atomic_spheres_μB": {"Mn": 4.31}}, "ground_state": {"method": "r²SCAN+U", "program": "dft", "energy_above_hull_meV_per_atom": 52, "band_gap_eV": 2.87, "magnetic_order": "ferromagnetic", "kind_of_order_is_decided_in_this_method": false}, "notes_on_the_results": {"notes": ["Both edges belong to the majority spin.", "The remaining notes are on the crystal's structure and ground state.", "The magnetic order is undecided, since the lowest states are too close to rank with confidence.", "The gap depends on the order: in r²SCAN+U and on the same k-points, another state, with opposed spins and no net moment, has a gap that is 0.12 eV wider."]}, "run_times": {"this_property": ["HSE06 single point with band energies (12 atoms, 49 k-points, bands at 4 k-points, spin-polarised): 29 s on 16 vCPUs (AMD EPYC)."]}}